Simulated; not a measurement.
{"formula": "Nb6VW2", "space_group": "C2/m", "property": "electric field gradients and quadrupole couplings", "method": {"name": "r²SCAN", "program": "dft", "known_error": "In our tests on 74 crystals, 83 quadrupole couplings of various elements lay typically 10% from the measured ones, and within 25% four times in five, though small ones can be far off."}, "notes": ["The gradients are for atoms at rest. Vzz is the tensor's principal value of largest size. A coupling is the size of eQVzz/h, for the isotope's tabulated quadrupole moment Q (Stone, IAEA, INDC(NDS)-0833, 2021). A site's number counts its element's sites in the structure's order.", "Spin–orbit coupling is left out, which can move the gradients at and beside W. In our tests it moved some heavy elements' by next to nothing, and Bi's in Bi₂Se₃ by over half.", "We haven't compared a gradient at W with measurement, so the known error doesn't cover it."], "caution": "Some of these results are doubtful; see the notes after them.", "values": {"sites": {"Nb1": {"Vzz_1e21_V_per_m2": 1.62, "asymmetry": 0.76, "Vzz_axis": "at 88° to its shortest bond (to W)", "isotope": "93Nb", "quadrupole_coupling_size_MHz": 12.5, "highest_NQR_line_MHz": 1.99}, "Nb2": {"Vzz_1e21_V_per_m2": -4.89, "asymmetry": 0.89, "Vzz_axis": "at 89° to its shortest bond (to Nb)", "isotope": "93Nb", "quadrupole_coupling_size_MHz": 37.9, "highest_NQR_line_MHz": 5.89}, "Nb3": {"Vzz_1e21_V_per_m2": -4.32, "asymmetry": 0.61, "Vzz_axis": "at 89° to its shortest bond (to Nb)", "isotope": "93Nb", "quadrupole_coupling_size_MHz": 33.4, "highest_NQR_line_MHz": 5.4}, "V": {"Vzz_1e21_V_per_m2": -1.89, "asymmetry": 0.31, "isotope": "51V", "quadrupole_coupling_size_MHz": 2.38, "highest_NQR_line_MHz": 0.505}, "W": {"Vzz_1e21_V_per_m2": -2.85, "asymmetry": 0.38}}}, "structure": {"cell": {"a": 10.261, "b": 3.235, "c": 9.718, "beta": 108.98}, "sites": [["Nb", "4i", 0.002, 0, 0.6734], ["Nb", "4i", 0.3278, 0, 0.1082], ["Nb", "4i", 0.3285, 0, 0.4394], ["V", "2a", 0, 0, 0], ["W", "4i", 0.3433, 0, 0.7863]], "relaxed_in": "r²SCAN", "starting_structure": "a calculated one from the Alexandria database"}, "ground_state": {"method": "r²SCAN", "program": "dft", "energy_above_hull_meV_per_atom": 50, "magnetic_order": "none"}, "notes_on_the_results": {"notes": ["By Löwdin's projections, Nb1's d orbitals hold 4.39 electrons, and dxy + dx²−y² − (dxz + dyz)/2 − dz² is +0.01, with z along the axis of Vzz; Nb2's d orbitals hold 4.40 electrons, and dxy + dx²−y² − (dxz + dyz)/2 − dz² is +0.08, with z along the axis of Vzz; Nb3's d orbitals hold 4.37 electrons, and dxy + dx²−y² − (dxz + dyz)/2 − dz² is +0.02, with z along the axis of Vzz. These counts move charge from anions to cations, so they compare only between sites with like neighbours, and to about 0.03 electron. A positive imbalance makes Vzz more positive, but uneven p orbitals, which aren't counted, often outweigh it.", "At V and W, a coarser mesh of k-points may change the gradient by up to a quarter, or by 0.04 × 10²¹ V/m² where it is small.", "Where the asymmetry is near 1, Vzz's sign and axis say little."]}, "run_times": {"this_property": ["r²SCAN single point with electric field gradients, 2 runs (9 atoms): 20 s (1,458 k-points) and 33 s (2,625 k-points) on 16 vCPUs (AMD EPYC).", "r²SCAN single point (9 atoms, 576 k-points): 14 s on 16 vCPUs (AMD EPYC).", "Together these used 18 vCPU-minutes."]}}